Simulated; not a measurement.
{"formula": "C14H18N2Ni2O14", "space_group": "P-1", "property": "electric field gradients and quadrupole couplings", "method": {"name": "r²SCAN+U+rVV10 (U = 2.4 eV on Ni)", "program": "our DFT code", "known_error": "In our tests on 74 crystals, none a known magnet or with a U, 83 quadrupole couplings lay typically 10% from the measured ones, but small ones can be far off, and in four salts with nearly degenerate d orbitals Fe's Mössbauer splittings were mostly 1.6 to 3 times too large."}, "notes": ["The gradients are for atoms at rest. Vzz is the tensor's principal value of largest size. A coupling is the size of eQVzz/h, for the isotope's tabulated quadrupole moment Q (Stone, IAEA, INDC(NDS)-0833, 2021). A site's number counts its element's sites in the structure's order.", "The gradient at Ni is less sure than the known error says. In our repeats of gradients over 0.3 × 10²¹ V/m² that passed our other checks, our DFT code's and VASP's sizes differed by over a quarter at 17 of 48 sites of Ni and 12 of 44 of Ir, against 4% of all others.", "The gradients are those of the magnetic state, whose order, uneven filling of the orbitals or slight distortion can give a site a gradient or an asymmetry that the structure's symmetry forbids. Where it makes a site's atoms differ, the largest is given. An NQR line leaves out the hyperfine field of that order, which would split it.", "Our tests had no ²H, and no ¹⁴N in a molecule. Where water or a CH₃, NH₃ or NH₄ group turns, a measured coupling is an average, and can be far smaller.", "The remaining notes are on the crystal's structure and ground state.", "In our tests on oxides of divalent Mn or Ni, the gap in r²SCAN with a U was mostly too narrow, by up to 1.8 eV.", "r²SCAN+U+rVV10 can choose the wrong magnetic order, or give one to a crystal that really has none."], "caution": "Some of these results are doubtful; see the notes after them.", "values": {"sites": {"N": {"Vzz_1e21_V_per_m2": -7.85, "asymmetry": 0.42, "Vzz_axis": "at 59° to its shortest bond (to C)", "isotope": "14N", "quadrupole_coupling_size_MHz": 3.88, "highest_NQR_line_MHz": 3.32}, "H1": {"Vzz_1e21_V_per_m2": 2.76, "asymmetry": 0.08, "isotope": "2H", "quadrupole_coupling_size_MHz": 0.191, "highest_NQR_line_MHz": 0.147}, "H2": {"Vzz_1e21_V_per_m2": 3.89, "asymmetry": 0.11, "isotope": "2H", "quadrupole_coupling_size_MHz": 0.269, "highest_NQR_line_MHz": 0.209}, "H3": {"Vzz_1e21_V_per_m2": 2.59, "asymmetry": 0.07, "isotope": "2H", "quadrupole_coupling_size_MHz": 0.179, "highest_NQR_line_MHz": 0.138}, "H4": {"Vzz_1e21_V_per_m2": 2.67, "asymmetry": 0.08, "isotope": "2H", "quadrupole_coupling_size_MHz": 0.185, "highest_NQR_line_MHz": 0.142}, "H5": {"Vzz_1e21_V_per_m2": 2.96, "asymmetry": 0.06, "isotope": "2H", "quadrupole_coupling_size_MHz": 0.204, "highest_NQR_line_MHz": 0.156}, "H6": {"Vzz_1e21_V_per_m2": 2.88, "asymmetry": 0.06, "isotope": "2H", "quadrupole_coupling_size_MHz": 0.199, "highest_NQR_line_MHz": 0.152}, "H7": {"Vzz_1e21_V_per_m2": 3.4, "asymmetry": 0.13, "isotope": "2H", "quadrupole_coupling_size_MHz": 0.235, "highest_NQR_line_MHz": 0.184}, "H8": {"Vzz_1e21_V_per_m2": 3.59, "asymmetry": 0.14, "isotope": "2H", "quadrupole_coupling_size_MHz": 0.248, "highest_NQR_line_MHz": 0.195}, "H9": {"Vzz_1e21_V_per_m2": 3.08, "asymmetry": 0.12, "isotope": "2H", "quadrupole_coupling_size_MHz": 0.213, "highest_NQR_line_MHz": 0.166}, "Ni": {"Vzz_1e21_V_per_m2": -3.79, "asymmetry": 0.09, "isotope": "61Ni", "quadrupole_coupling_size_MHz": 14.9, "highest_NQR_line_MHz": 7.44}, "C1": {"Vzz_1e21_V_per_m2": 3.07, "asymmetry": 0.82}, "C2": {"Vzz_1e21_V_per_m2": 2.51, "asymmetry": 0.39}, "C3": {"Vzz_1e21_V_per_m2": 2.43, "asymmetry": 0.3}, "C4": {"Vzz_1e21_V_per_m2": 3.12, "asymmetry": 0.84}, "C5": {"Vzz_1e21_V_per_m2": 2.93, "asymmetry": 0.08}, "C6": {"Vzz_1e21_V_per_m2": 3.89, "asymmetry": 0.33}, "C7": {"Vzz_1e21_V_per_m2": 3.59, "asymmetry": 0.36}, "O1": {"Vzz_1e21_V_per_m2": -12.6, "asymmetry": 0.46, "isotope": "17O", "quadrupole_coupling_size_MHz": 7.81, "highest_NQR_line_MHz": 2.25}, "O2": {"Vzz_1e21_V_per_m2": -10.6, "asymmetry": 0.62, "isotope": "17O", "quadrupole_coupling_size_MHz": 6.54, "highest_NQR_line_MHz": 1.84}, "O3": {"Vzz_1e21_V_per_m2": -14.3, "asymmetry": 0.77, "isotope": "17O", "quadrupole_coupling_size_MHz": 8.84, "highest_NQR_line_MHz": 2.43}, "O4": {"Vzz_1e21_V_per_m2": 9.43, "asymmetry": 0.9, "isotope": "17O", "quadrupole_coupling_size_MHz": 5.84, "highest_NQR_line_MHz": 1.57}, "O5": {"Vzz_1e21_V_per_m2": 9.25, "asymmetry": 0.98, "isotope": "17O", "quadrupole_coupling_size_MHz": 5.72, "highest_NQR_line_MHz": 1.52}, "O6": {"Vzz_1e21_V_per_m2": -13.1, "asymmetry": 0.7, "isotope": "17O", "quadrupole_coupling_size_MHz": 8.13, "highest_NQR_line_MHz": 2.26}, "O7": {"Vzz_1e21_V_per_m2": 10.5, "asymmetry": 0.98, "isotope": "17O", "quadrupole_coupling_size_MHz": 6.51, "highest_NQR_line_MHz": 1.73}}}, "structure": {"cell": {"a": 7.171, "b": 7.906, "c": 9.242, "alpha": 97.19, "beta": 101.98, "gamma": 115.99}, "sites": [["N", "2i", 0.1719, 0.0687, 0.44], ["H", "2i", 0.0025, 0.1868, 0.7293], ["H", "2i", 0.1885, 0.0228, 0.8951], ["H", "2i", 0.2263, 0.6956, 0.5318], ["H", "2i", 0.3165, 0.315, 0.6188], ["H", "2i", 0.3183, 0.5952, 0.4225], ["H", "2i", 0.3356, 0.4921, 0.985], ["H", "2i", 0.3861, 0.8516, 0.3397], ["H", "2i", 0.4197, 0.1674, 1.0011], ["H", "2i", 0.5011, 0.9236, 0.2113], ["Ni", "2i", 0.3967, 0.1798, 0.3251], ["C", "2i", 0.0019, 0.1046, 0.6261], ["C", "2i", 0.0897, 0.4183, 0.0998], ["C", "2i", 0.1015, 0.5789, 0.8928], ["C", "2i", 0.1747, 0.1742, 0.5658], ["C", "2i", 0.1891, 0.4965, 0.9928], ["C", "2i", 0.1892, 0.3241, 0.1968], ["C", "2i", 0.2095, 0.6597, 0.7769], ["O", "2i", 0.0983, 0.6737, 0.6601], ["O", "2i", 0.1329, 0.148, 0.1476], ["O", "2i", 0.3368, 0.1021, 0.8943], ["O", "2i", 0.3426, 0.424, 0.3194], ["O", "2i", 0.3449, 0.721, 0.4825], ["O", "2i", 0.391, 0.9235, 0.2603], ["O", "2i", 0.4096, 0.7054, 0.806]], "relaxed_in": "r²SCAN+U+rVV10 (U = 2.4 eV on Ni)", "starting_structure": "a measured one from the Crystallography Open Database"}, "ground_state": {"method": "r²SCAN+U+rVV10", "program": "our DFT code", "energy_above_hull_meV_per_atom": 135, "magnetic_order": "antiferromagnetic"}, "notes_on_the_results": {"notes": ["By Löwdin's projections, N's p orbital along the axis of Vzz holds 1.57 electrons, and the two across it 1.17 each on average. These counts move charge from anions to cations, so they compare only between sites with like neighbours, and to about 0.03 electron. In our tests such counts followed large changes of a gradient, but not always those of about 10%.", "Where the asymmetry is near 1, Vzz's sign and axis say little."]}, "run_times": {"this_property": ["Our DFT code, r²SCAN+U+rVV10 single point with electric field gradients (50 atoms, 100 k-points, spin-polarised): 2.5 min on 16 vCPUs (Intel Xeon).", "Our DFT code, r²SCAN+U+rVV10 single point (50 atoms, 100 k-points, spin-polarised): 5.2 min on 16 vCPUs (Intel Xeon).", "Together these used 2.1 vCPU-hours."]}}